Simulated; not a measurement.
{"formula": "RbHCl2", "space_group": "R-3m", "property": "spin–orbit splittings at the band edges", "method": {"name": "r²SCAN with spin–orbit coupling", "program": "dft", "known_error": "In our tests on 11 semiconductors with no atom heavier than tellurium, r²SCAN's split-off energies were typically 5% under the measured ones (in Carrier and Wei, arXiv:cond-mat/0403409), while its gaps are usually too narrow, and its spin splittings have had only one test against measurement (Sakano et al., arXiv:1205.3005)."}, "notes": ["The bands, and so the gap, were made self-consistent with spin–orbit coupling, with no atom moved.", "The crystal has an inversion, which with time reversal keeps every level twofold, so no band's spins are split.", "Coordinates of k are in the reciprocal axes of the conventional cell.", "The remaining notes are on the crystal's structure and ground state.", "The gap of a halide in r²SCAN+rVV10 is typically 25 to 35% too narrow, by our tests."], "values": {"r²SCAN_gap_without_the_coupling_eV": 6.02, "r²SCAN_gap_with_the_coupling_eV": 6.01, "valence_top_at": "near k = (0.15, 0.17, 0.01)", "conduction_bottom_at": "Γ", "valence_spin_splitting_meV": 0, "valence_spin_splitting_coefficient_α_eV_Å": 0, "conduction_spin_splitting_meV": 0, "conduction_spin_splitting_coefficient_α_eV_Å": 0}, "structure": {"cell": {"a": 5.109, "c": 17.939}, "sites": [["Rb", "3a", 0, 0, 0], ["H", "3b", 0, 0, 0.5], ["Cl", "6c", 0, 0, 0.4135]], "relaxed_in": "r²SCAN+rVV10", "starting_structure": "a calculated one from the Open Quantum Materials Database"}, "ground_state": {"method": "r²SCAN+rVV10", "program": "dft", "energy_above_hull_meV_per_atom": 63, "magnetic_order": "none"}, "notes_on_the_results": {"notes": ["Without the coupling, neither edge is a threefold level that lies clear of the other bands, so no split-off energy is given.", "The remaining notes are on the crystal's structure and ground state.", "The crystal lies 63 meV per atom above another structure of this formula, one from OQMD in space group I4/mcm."]}, "run_times": {"this_property": ["r²SCAN single point, 2 runs (4 atoms): 14 s (108 k-points) and 19 s (320 k-points) on 4 vCPUs (Intel Xeon).", "r²SCAN single point with band energies, 2 runs (4 atoms, 108 k-points): 5 s (bands at 12 k-points) and 10 s (bands at 65 k-points) on 4 vCPUs (Intel Xeon).", "r²SCAN+SOC single point with band energies (4 atoms, 108 k-points, with a search for the band edges over many further k-points): 9 s on 16 vCPUs (Intel Xeon).", "Together these used 5.6 vCPU-minutes."]}}